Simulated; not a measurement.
{"formula": "CaTiSiO5", "space_group": "C2/c", "property": "relaxed structure and ground state", "method": {"name": "revPBE", "program": "dft", "in_general": "The crystal is relaxed with density functional theory in a plane-wave PAW code, using revPBE, a GGA functional, with spin. DFT starts from a learned potential's guess (PET-MAD or PET-OMat) where that lies near the starting structure, and from the starting structure too where the guess goes far. A few collinear magnetic orders are tried wherever a moment survives, and the relaxation keeps the starting symmetry unless such an order lowers it. All this is at 0 K, for perfectly ordered crystals, without zero-point energy, spin–orbit coupling, a Hubbard U or long-range dispersion forces."}, "structure": {"cell": {"a": 6.734, "b": 8.808, "c": 7.179, "beta": 114.24}, "sites": [["Ca", "4e", 0, 0.3271, 0.25], ["Ti", "4a", 0, 0, 0], ["Si", "4e", 0, 0.6794, 0.25], ["O", "4e", 0, 0.0674, 0.25], ["O", "8f", 0.0961, 0.2144, 0.6143], ["O", "8f", 0.1868, 0.4377, 0.9049]], "relaxed_in": "revPBE", "starting_structure": "a calculated one from the Materials Project", "before_relaxation": {"space_group": "C2/c", "cell": {"a": 6.637, "b": 8.791, "c": 7.118, "beta": 113.81}, "sites": [["Ca", "4e", 0, 0.3293, 0.25], ["Ti", "4a", 0, 0, 0], ["Si", "4e", 0, 0.6809, 0.25], ["O", "4e", 0, 0.0692, 0.25], ["O", "8f", 0.1004, 0.2129, 0.6161], ["O", "8f", 0.1856, 0.4358, 0.9088]]}}, "values": {"volume_Å3_per_atom": 12.13, "density_g_per_cm3": 3.35, "formation_energy_eV_per_atom": -2.879, "band_gap_eV": 2.93, "least_direct_gap_eV": 3.03, "magnetic_order": "none"}, "measured": ["Measured at 298 K, in space group P2_1/c: a = 6.562 Å, b = 8.714 Å, c = 7.068 Å and β = 113.82° (Taylor and Brown, American Mineralogist 61, 435, 1976; COD 9000509). The relaxed volume is 5.0% larger. The relaxed crystal is more symmetric than the measured one: its cell's shape differs by strains of up to 1.0%, and its atoms are displaced by up to 0.10 Å. The measured crystal has twice as many atoms in its primitive cell."], "notes_on_the_results": {"notes": ["Relaxed CaTiSiO₅: space group C2/c, 16 atoms in the primitive cell, 12.13 Å³ per atom, 3.35 g/cm³", "Neighbours: Ca has 7 O at 2.29 to 2.62 Å. Ti has 6 O (2 at 1.89, 2 at 2.01 and 2 at 2.05 Å) [TiO₆ octahedron]. Si has 4 O (2 at 1.65 and 2 at 1.66 Å) [SiO₄ tetrahedron, angles 103 to 112°]. O1 has 2 Ti at 1.89 Å (143° apart) and 1 Ca at 2.29 Å. O2 has 1 Si at 1.66 Å, 1 Ti at 2.05 Å (Si–O–Ti 128°) and 2 Ca at 2.51 and 2.62 Å. O3 has 1 Si at 1.65 Å, 1 Ti at 2.01 Å (Si–O–Ti 143°) and 1 Ca at 2.44 Å. The shortest Ca–Si distance is 3.10 Å, Ti–Si 3.35 Å, Ca–Ti 3.39 Å, Ti–Ti 3.59 Å and Si–Si 3.98 Å.", "Formation energy: −2.879 eV per atom, from fcc Ca (space group Fm-3m), hcp Ti (space group P6_3/mmc), Si (space group Fd-3m) and O₂ molecules.", "Magnetism: no moments survive from a start with parallel spins.", "Band gap (revPBE): 2.93 eV, indirect, from a point near k = (0.4, 0.04, −0.21) to Γ. The least direct gap is 3.03 eV, at a point near k = (0.27, 0, −0.03). Here k is in the reciprocal axes of the conventional cell."]}, "run_times": {"this_calculation": ["The learned potential PET-MAD, first guess at the structure, which DFT may not use (16 atoms): 13 s on 4 vCPUs (AMD EPYC).", "revPBE single point, 2 runs (16 atoms): 33 s (48 k-points, spin-polarised) and 45 s (245 k-points) on 4 vCPUs (Intel Xeon).", "revPBE relaxation (16 atoms, 48 k-points, 7 steps): 49 s on 4 vCPUs (Intel Xeon).", "revPBE single point with band energies, 3 runs (16 atoms, 48 k-points): from 21 s (bands at 27 k-points) to 43 s (bands at 108 k-points) on 4 vCPUs (Intel Xeon), summing to 89 s.", "Together these used 15 vCPU-minutes."]}}